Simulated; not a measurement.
{"material": "amorphous Y₀.₇Ga₀.₃O₁.₅ on Ge", "family": "amorphous insulators on silicon, germanium and other cubic channels", "design": {"channel": "Ge", "host": "Y", "guest": "Ga", "share": 0.3, "nitrogen": 0}, "what": "one periodic stack of amorphous Y₀.₇Ga₀.₃O₁.₅ and Ge(001), with two interfaces", "formula": "Ga15Y35Ge88O91", "method": "A stack is periodic, with two abrupt interfaces on Ge(001), and has no native oxide, interlayer, hydrogen or fixed charge. The insulator has just enough extra anions to take the electrons of the faces' cut bonds. The insulator was melted and quenched between the faces by the learned potential PET-MAD, with every mass set to 25 u, under restraints that keep the channel whole, its back bonds free of anions, the anions apart and the film unpolarised. Then r²SCAN relaxed it for up to about eight steps at one k-point, with the channel's inner planes held, and lined up the two sides by the potentials at their atoms. The insulator's edges are medians over 6 cells of the glass alone, which PET-MAD quenched and r²SCAN relaxed. They are from PBE0 with 1/ε∞ of exact exchange, in one snapshot of PET-MAD's zero-point and 300 K vibrations. The channel's edges are HSE06's at r²SCAN's lattice, with the valence edge raised as spin–orbit coupling raises r²SCAN's. The code is our DFT code, but for the channel's lattice and spin–orbit shift and the glass's ε∞, which are VASP's.", "check_against_measurements": {"summary": "This method failed its check, against internal photoemission from one group on 12 channels and photoemission from seven groups on silicon. Between channels, a change in the insulator's conduction edge over the channel's valence edge was 0.68 eV off (root mean square), where 0.5 was allowed and predicting no change gives 0.70. A change of insulator was 0.69 eV off for electrons, against 0.64, and 0.87 for holes, against 0.92. Without silica, both were about twice as far off as predicting no change. Against internal photoemission, the conduction edges of insulators other than silica lay 0.5 eV too low on silicon, on average, and 0.5 eV too high on germanium. Barriers for holes were 0.7 eV too high on average, and Al₂O₃'s and HfO₂'s on silicon 0.9 to 2.3 eV too high. Nine of the alloy channels weren't compared, SiGe among them. The channel's gap, which the barrier for electrons subtracts, is unchecked, as are the density, the permittivity and the bonds.", "properties": {}}, "caveats": ["The potential feels no long-range field, and it sets where the ions near the interface end up, and so the interface's dipole. Melting eight pairs again in r²SCAN moved their mean barriers by up to 0.7 eV, and the standard errors leave that out.", "A stack has a gap if r²SCAN gives it over 0.3 eV at its one k-point. The others are averaged in, and the mean is unsound if they are the majority.", "By our own rule, a cell is partly crystallised if its cations' strongest Bragg peak is over half a perfect crystal's. Glassy ones have 0.15 to 0.4 of it, and some lie between.", "The hybrid's gaps of these glasses can miss those of real films by about 2 eV either way. Silica's is 9.9 eV against a measured 8.9 (Afanas'ev and Stesmans, 2000)."], "this_stack": {"electron_barrier_ev": 2.042, "hole_barrier_ev": 2.869, "r2scan_gap_at_one_k_point_ev": 0.604}, "mean_of_all_stacks": {"electron_barrier_ev": 1.991, "hole_barrier_ev": 2.923, "percent_with_a_gap": 100.0}, "partly_crystallised": false, "strongest_bragg_peak_of_the_cations": 0.308, "mean_atom_of_the_channel_faces": {"bonds_to_insulator_anions": 2.062, "bonds_to_insulator_cations": 0.0, "bonds_along_the_face": 0.0, "share_with_under_four_bonds": 0.0}, "largest_force_left_ev_angstrom": 0.06, "quench_ps": 13.8, "structure_from_learned_potential": {"lattice_angstrom": [[11.361, 0.0, 0.0], [0.0, 11.361, 0.0], [0.0, 0.0, 32.579]], "sites_fractional": [["Ge", 0.0186, 0.0072, 0.4399], ["Ge", 0.2276, 0.2079, 0.4299], ["Ge", 0.0025, 0.4591, 0.4469], ["Ge", 0.2577, 0.7264, 0.4507], ["Ge", 0.4624, 0.9667, 0.441], ["Ge", 0.775, 0.263, 0.4328], ["Ge", 0.5255, 0.501, 0.4344], ["Ge", 0.7382, 0.7201, 0.443], ["Ge", 0.1199, 0.3624, 0.3925], ["Ge", 0.3732, 0.1042, 0.3896], ["Ge", 0.1357, 0.8604, 0.3982], ["Ge", 0.3721, 0.6176, 0.3958], ["Ge", 0.6369, 0.3732, 0.3891], ["Ge", 0.8833, 0.1156, 0.3932], ["Ge", 0.6221, 0.8661, 0.3995], ["Ge", 0.8885, 0.613, 0.4005], ["Ge", 0.9952, 0.2451, 0.3478], ["Ge", 0.2402, 0.9888, 0.3478], ["Ge", 0.0013, 0.7489, 0.3531], ["Ge", 0.2474, 0.4952, 0.3508], ["Ge", 0.4994, 0.246, 0.3502], ["Ge", 0.746, 0.9949, 0.3523], ["Ge", 0.497, 0.7471, 0.3515], ["Ge", 0.7587, 0.5056, 0.3496], ["Ge", 0.125, 0.125, 0.3051], ["Ge", 0.375, 0.375, 0.3051], ["Ge", 0.125, 0.625, 0.3051], ["Ge", 0.375, 0.875, 0.3051], ["Ge", 0.625, 0.125, 0.3051], ["Ge", 0.875, 0.375, 0.3051], ["Ge", 0.625, 0.625, 0.3051], ["Ge", 0.875, 0.875, 0.3051], ["Ge", 0.0, 0.0, 0.2615], ["Ge", 0.25, 0.25, 0.2615], ["Ge", 0.0, 0.5, 0.2615], ["Ge", 0.25, 0.75, 0.2615], ["Ge", 0.5, 0.0, 0.2615], ["Ge", 0.75, 0.25, 0.2615], ["Ge", 0.5, 0.5, 0.2615], ["Ge", 0.75, 0.75, 0.2615], ["Ge", 0.125, 0.375, 0.2179], ["Ge", 0.375, 0.125, 0.2179], ["Ge", 0.125, 0.875, 0.2179], ["Ge", 0.375, 0.625, 0.2179], ["Ge", 0.625, 0.375, 0.2179], ["Ge", 0.875, 0.125, 0.2179], ["Ge", 0.625, 0.875, 0.2179], ["Ge", 0.875, 0.625, 0.2179], ["Ge", 0.0, 0.25, 0.1744], ["Ge", 0.25, 0.0, 0.1744], ["Ge", 0.0, 0.75, 0.1744], ["Ge", 0.25, 0.5, 0.1744], ["Ge", 0.5, 0.25, 0.1744], ["Ge", 0.75, 0.0, 0.1744], ["Ge", 0.5, 0.75, 0.1744], ["Ge", 0.75, 0.5, 0.1744], ["Ge", 0.125, 0.125, 0.1308], ["Ge", 0.375, 0.375, 0.1308], ["Ge", 0.125, 0.625, 0.1308], ["Ge", 0.375, 0.875, 0.1308], ["Ge", 0.625, 0.125, 0.1308], ["Ge", 0.875, 0.375, 0.1308], ["Ge", 0.625, 0.625, 0.1308], ["Ge", 0.875, 0.875, 0.1308], ["Ge", 0.0024, 0.9972, 0.0854], ["Ge", 0.2539, 0.2482, 0.0836], ["Ge", 0.0058, 0.4984, 0.0877], ["Ge", 0.2463, 0.7507, 0.0863], ["Ge", 0.4958, 0.0058, 0.0877], ["Ge", 0.7472, 0.2538, 0.0879], ["Ge", 0.4955, 0.5024, 0.0858], ["Ge", 0.7517, 0.7511, 0.0866], ["Ge", 0.1307, 0.3806, 0.0409], ["Ge", 0.384, 0.1269, 0.0384], ["Ge", 0.1269, 0.873, 0.0399], ["Ge", 0.362, 0.6196, 0.0419], ["Ge", 0.6248, 0.3809, 0.044], ["Ge", 0.8763, 0.1307, 0.0462], ["Ge", 0.6226, 0.8832, 0.0461], ["Ge", 0.8873, 0.6289, 0.0459], ["Ge", 0.9816, 0.2739, 0.0022], ["Ge", 0.2714, 0.9808, 0.9968], ["Ge", 0.0135, 0.7331, 0.9959], ["Ge", 0.2245, 0.5174, 0.9907], ["Ge", 0.5262, 0.2473, 0.9958], ["Ge", 0.7274, 0.032, 0.004], ["Ge", 0.4803, 0.767, 0.0073], ["Ge", 0.7756, 0.49, 0.0059], ["Y", 0.4156, 0.3974, 0.896], ["O", 0.8959, 0.3593, 0.794], ["O", 0.2616, 0.4743, 0.9408], ["O", 0.6287, 0.4188, 0.5502], ["Y", 0.3732, 0.0022, 0.6322], ["Y", 0.4011, 0.8233, 0.5296], ["O", 0.8608, 0.3672, 0.9854], ["O", 0.6901, 0.8063, 0.6744], ["Ga", 0.3377, 0.9623, 0.8373], ["O", 0.7433, 0.5758, 0.9628], ["Ga", 0.1737, 0.8768, 0.5822], ["O", 0.1878, 0.9905, 0.8579], ["Y", 0.7226, 0.2993, 0.8354], ["O", 0.7483, 0.6963, 0.8882], ["O", 0.8533, 0.2019, 0.5754], ["O", 0.5454, 0.0847, 0.6455], ["O", 0.2328, 0.6205, 0.8177], ["O", 0.4428, 0.1368, 0.7348], ["O", 0.8552, 0.4918, 0.5322], ["O", 0.4828, 0.4153, 0.4772], ["Y", 0.8752, 0.8837, 0.5325], ["Y", 0.8335, 0.1659, 0.927], ["Ga", 0.1357, 0.6449, 0.7718], ["Y", 0.74, 0.5035, 0.8999], ["O", 0.9807, 0.6034, 0.7879], ["O", 0.1235, 0.746, 0.4767], ["O", 0.0089, 0.6789, 0.8721], ["O", 0.2981, 0.2531, 0.4756], ["O", 0.6589, 0.3082, 0.6401], ["O", 0.3715, 0.3911, 0.8149], ["O", 0.5433, 0.713, 0.9617], ["O", 0.0149, 0.2119, 0.9541], ["O", 0.154, 0.546, 0.727], ["O", 0.0413, 0.8296, 0.5562], ["O", 0.7635, 0.6351, 0.5925], ["Y", 0.7886, 0.3097, 0.5291], ["O", 0.5808, 0.895, 0.9079], ["O", 0.8596, 0.5733, 0.697], ["Y", 0.4927, 0.2472, 0.677], ["O", 0.5251, 0.638, 0.8019], ["Y", 0.2161, 0.1438, 0.5302], ["O", 0.3231, 0.6436, 0.4943], ["O", 0.6511, 0.1561, 0.9793], ["O", 0.3505, 0.907, 0.6949], ["O", 0.9376, 0.9389, 0.7312], ["O", 0.1449, 0.8015, 0.7596], ["Ga", 0.4084, 0.9789, 0.7411], ["O", 0.2193, 0.0305, 0.9499], ["O", 0.0417, 0.5897, 0.5933], ["O", 0.6499, 0.4607, 0.723], ["O", 0.5846, 0.3001, 0.7901], ["Y", 0.0471, 0.553, 0.6621], ["O", 0.8907, 0.1038, 0.6548], ["O", 0.1635, 0.2694, 0.7818], ["O", 0.1304, 0.1104, 0.4602], ["O", 0.0948, 0.4313, 0.8528], ["O", 0.966, 0.1159, 0.8044], ["Y", 0.8504, 0.7771, 0.7065], ["O", 0.6852, 0.8679, 0.8247], ["O", 0.7755, 0.7514, 0.4953], ["O", 0.9334, 0.9911, 0.4837], ["O", 0.9847, 0.2344, 0.7206], ["Ga", 0.5674, 0.3277, 0.5917], ["O", 0.4823, 0.028, 0.4905], ["O", 0.3644, 0.8515, 0.4613], ["O", 0.6913, 0.2244, 0.4768], ["Y", 0.3032, 0.4394, 0.5027], ["O", 0.4686, 0.3104, 0.9525], ["Y", 0.719, 0.102, 0.6126], ["Ga", 0.2175, 0.3526, 0.827], ["Ga", 0.8872, 0.0357, 0.8445], ["O", 0.4047, 0.8193, 0.8461], ["Ga", 0.3856, 0.6619, 0.8293], ["O", 0.1076, 0.6176, 0.9756], ["O", 0.8234, 0.3238, 0.8924], ["O", 0.123, 0.2301, 0.5775], ["Y", 0.9758, 0.2556, 0.6225], ["Y", 0.6782, 0.5923, 0.5296], ["O", 0.2706, 0.7452, 0.5709], ["Y", 0.4143, 0.7816, 0.9138], ["Y", 0.4995, 0.7616, 0.69], ["O", 0.6068, 0.192, 0.562], ["O", 0.8871, 0.3498, 0.462], ["O", 0.2609, 0.5589, 0.6492], ["O", 0.751, 0.7061, 0.7668], ["Y", 0.4284, 0.2016, 0.7979], ["O", 0.534, 0.7038, 0.5541], ["O", 0.8883, 0.433, 0.6277], ["Y", 0.2002, 0.2423, 0.7072], ["Y", 0.6474, 0.7834, 0.6091], ["Ga", 0.9637, 0.4841, 0.8273], ["O", 0.3024, 0.0077, 0.7843], ["O", 0.131, 0.0538, 0.7181], ["Y", 0.8058, 0.5168, 0.7558], ["Ga", 0.962, 0.078, 0.704], ["Y", 0.8457, 0.7266, 0.8321], ["O", 0.0194, 0.7415, 0.6754], ["O", 0.2732, 0.5005, 0.5629], ["Ga", 0.6084, 0.7754, 0.7868], ["O", 0.8047, 0.5197, 0.8347], ["O", 0.7387, 0.0937, 0.8606], ["Ga", 0.6114, 0.9718, 0.8599], ["Ga", 0.0002, 0.2495, 0.7756], ["O", 0.477, 0.057, 0.8426], ["O", 0.1812, 0.9398, 0.6323], ["Y", 0.3972, 0.6099, 0.604], ["O", 0.4582, 0.8259, 0.6242], ["O", 0.4464, 0.3918, 0.6212], ["O", 0.786, 0.9803, 0.9577], ["O", 0.3779, 0.868, 0.981], ["Y", 0.149, 0.8683, 0.6927], ["O", 0.2704, 0.2635, 0.8727], ["O", 0.9452, 0.7947, 0.9529], ["O", 0.9535, 0.8912, 0.8337], ["O", 0.4129, 0.6169, 0.7249], ["O", 0.1223, 0.3504, 0.6582], ["Y", 0.0957, 0.9691, 0.7849], ["Y", 0.2619, 0.3443, 0.6074], ["O", 0.3623, 0.3735, 0.718], ["Y", 0.5073, 0.2184, 0.5052], ["O", 0.9683, 0.0592, 0.894], ["Ga", 0.3002, 0.5227, 0.7021], ["Y", 0.1333, 0.6439, 0.5367], ["O", 0.5969, 0.3998, 0.8751], ["Y", 0.7083, 0.4961, 0.6574], ["O", 0.5579, 0.6159, 0.6445], ["O", 0.1052, 0.4791, 0.4876], ["O", 0.3874, 0.5964, 0.8827], ["Y", 0.0566, 0.8542, 0.8958], ["Y", 0.4939, 0.4721, 0.7629], ["Y", 0.1744, 0.5942, 0.8891], ["Ga", 0.8941, 0.5387, 0.584], ["O", 0.5223, 0.8637, 0.7508], ["O", 0.2198, 0.7691, 0.91], ["O", 0.2907, 0.9806, 0.5579], ["O", 0.7459, 0.9306, 0.58], ["O", 0.3578, 0.2653, 0.5483], ["O", 0.6312, 0.603, 0.4591], ["Y", 0.1473, 0.1423, 0.9045], ["O", 0.3176, 0.1904, 0.6545], ["Y", 0.7241, 0.7891, 0.9416]]}, "structure_after_r2scan": {"lattice_angstrom": [[11.361, 0.0, 0.0], [0.0, 11.361, 0.0], [0.0, 0.0, 32.579]], "sites_fractional": [["Ge", 0.0203, 0.0042, 0.4403], ["Ge", 0.2271, 0.2099, 0.4285], ["Ge", 0.0023, 0.4619, 0.4451], ["Ge", 0.2613, 0.7282, 0.4472], ["Ge", 0.465, 0.9695, 0.4377], ["Ge", 0.7753, 0.2659, 0.4322], ["Ge", 0.5287, 0.5005, 0.4325], ["Ge", 0.7362, 0.7252, 0.4369], ["Ge", 0.1181, 0.3626, 0.3914], ["Ge", 0.3724, 0.1072, 0.3884], ["Ge", 0.1382, 0.861, 0.3977], ["Ge", 0.3724, 0.6139, 0.395], ["Ge", 0.6402, 0.3737, 0.3876], ["Ge", 0.8832, 0.1144, 0.3945], ["Ge", 0.6209, 0.8684, 0.396], ["Ge", 0.8907, 0.6166, 0.3993], ["Ge", 0.9933, 0.2432, 0.3474], ["Ge", 0.2393, 0.989, 0.347], ["Ge", 0.0035, 0.7519, 0.3517], ["Ge", 0.2471, 0.494, 0.3496], ["Ge", 0.5005, 0.2474, 0.3492], ["Ge", 0.7475, 0.9974, 0.3509], ["Ge", 0.4952, 0.7455, 0.3503], ["Ge", 0.761, 0.5076, 0.3485], ["Ge", 0.125, 0.125, 0.3051], ["Ge", 0.375, 0.375, 0.3051], ["Ge", 0.125, 0.625, 0.3051], ["Ge", 0.375, 0.875, 0.3051], ["Ge", 0.625, 0.125, 0.3051], ["Ge", 0.875, 0.375, 0.3051], ["Ge", 0.625, 0.625, 0.3051], ["Ge", 0.875, 0.875, 0.3051], ["Ge", 0.0, 0.0, 0.2615], ["Ge", 0.25, 0.25, 0.2615], ["Ge", 0.0, 0.5, 0.2615], ["Ge", 0.25, 0.75, 0.2615], ["Ge", 0.5, 0.0, 0.2615], ["Ge", 0.75, 0.25, 0.2615], ["Ge", 0.5, 0.5, 0.2615], ["Ge", 0.75, 0.75, 0.2615], ["Ge", 0.125, 0.375, 0.2179], ["Ge", 0.375, 0.125, 0.2179], ["Ge", 0.125, 0.875, 0.2179], ["Ge", 0.375, 0.625, 0.2179], ["Ge", 0.625, 0.375, 0.2179], ["Ge", 0.875, 0.125, 0.2179], ["Ge", 0.625, 0.875, 0.2179], ["Ge", 0.875, 0.625, 0.2179], ["Ge", 0.0, 0.25, 0.1744], ["Ge", 0.25, 0.0, 0.1744], ["Ge", 0.0, 0.75, 0.1744], ["Ge", 0.25, 0.5, 0.1744], ["Ge", 0.5, 0.25, 0.1744], ["Ge", 0.75, 0.0, 0.1744], ["Ge", 0.5, 0.75, 0.1744], ["Ge", 0.75, 0.5, 0.1744], ["Ge", 0.125, 0.125, 0.1308], ["Ge", 0.375, 0.375, 0.1308], ["Ge", 0.125, 0.625, 0.1308], ["Ge", 0.375, 0.875, 0.1308], ["Ge", 0.625, 0.125, 0.1308], ["Ge", 0.875, 0.375, 0.1308], ["Ge", 0.625, 0.625, 0.1308], ["Ge", 0.875, 0.875, 0.1308], ["Ge", 0.0006, 0.999, 0.0857], ["Ge", 0.2531, 0.2496, 0.084], ["Ge", 0.0043, 0.5008, 0.0879], ["Ge", 0.2455, 0.7514, 0.0864], ["Ge", 0.4954, 0.0065, 0.0871], ["Ge", 0.7461, 0.2548, 0.0877], ["Ge", 0.4949, 0.5029, 0.086], ["Ge", 0.7507, 0.7523, 0.0866], ["Ge", 0.1309, 0.3847, 0.041], ["Ge", 0.3806, 0.1277, 0.0376], ["Ge", 0.1242, 0.8739, 0.0401], ["Ge", 0.3633, 0.6231, 0.0412], ["Ge", 0.6232, 0.3821, 0.0431], ["Ge", 0.8757, 0.1327, 0.0452], ["Ge", 0.6247, 0.8856, 0.0445], ["Ge", 0.8843, 0.6292, 0.0453], ["Ge", 0.981, 0.279, 0.0027], ["Ge", 0.2668, 0.981, 0.9965], ["Ge", 0.0108, 0.7357, 0.9961], ["Ge", 0.2219, 0.5248, 0.9904], ["Ge", 0.5225, 0.249, 0.9955], ["Ge", 0.728, 0.037, 0.0018], ["Ge", 0.4799, 0.7713, 0.0062], ["Ge", 0.7738, 0.4907, 0.0048], ["Y", 0.4113, 0.4049, 0.8966], ["O", 0.8882, 0.3686, 0.7934], ["O", 0.2611, 0.483, 0.9405], ["O", 0.6334, 0.457, 0.5572], ["Y", 0.3668, 0.0114, 0.6316], ["Y", 0.3993, 0.8387, 0.5254], ["O", 0.8583, 0.3673, 0.984], ["O", 0.6898, 0.8186, 0.6724], ["Ga", 0.3356, 0.9736, 0.8368], ["O", 0.7412, 0.5771, 0.9619], ["Ga", 0.1726, 0.8852, 0.5799], ["O", 0.186, 0.0036, 0.8571], ["Y", 0.7161, 0.3052, 0.835], ["O", 0.7488, 0.7077, 0.8882], ["O", 0.8456, 0.2277, 0.5734], ["O", 0.5385, 0.0978, 0.6408], ["O", 0.2307, 0.632, 0.8157], ["O", 0.4398, 0.1454, 0.7328], ["O", 0.851, 0.5115, 0.5275], ["O", 0.4885, 0.4202, 0.4772], ["Y", 0.8679, 0.8769, 0.5341], ["Y", 0.8348, 0.1816, 0.9278], ["Ga", 0.1316, 0.6565, 0.7706], ["Y", 0.7347, 0.5139, 0.8985], ["O", 0.9782, 0.6113, 0.787], ["O", 0.1242, 0.7431, 0.4717], ["O", 0.0087, 0.6929, 0.8718], ["O", 0.2989, 0.2591, 0.4735], ["O", 0.6549, 0.3175, 0.64], ["O", 0.3645, 0.3966, 0.8121], ["O", 0.5412, 0.7194, 0.96], ["O", 0.0178, 0.2222, 0.9539], ["O", 0.1522, 0.5645, 0.724], ["O", 0.0442, 0.8323, 0.5532], ["O", 0.7907, 0.7015, 0.5744], ["Y", 0.7754, 0.3335, 0.5281], ["O", 0.5778, 0.9041, 0.907], ["O", 0.857, 0.5827, 0.6971], ["Y", 0.485, 0.2558, 0.6749], ["O", 0.5198, 0.649, 0.7998], ["Y", 0.2083, 0.1578, 0.5296], ["O", 0.3258, 0.6522, 0.4924], ["O", 0.6486, 0.1604, 0.9786], ["O", 0.3453, 0.9161, 0.6939], ["O", 0.9362, 0.9514, 0.7257], ["O", 0.1338, 0.8142, 0.7585], ["Ga", 0.4043, 0.9877, 0.7399], ["O", 0.2105, 0.0272, 0.9493], ["O", 0.0454, 0.5935, 0.5897], ["O", 0.6446, 0.4736, 0.7233], ["O", 0.5808, 0.3095, 0.7887], ["Y", 0.0419, 0.5687, 0.6594], ["O", 0.889, 0.1255, 0.6512], ["O", 0.1542, 0.2793, 0.7808], ["O", 0.1303, 0.114, 0.4588], ["O", 0.0917, 0.4426, 0.8518], ["O", 0.9556, 0.1231, 0.8009], ["Y", 0.8472, 0.7877, 0.7059], ["O", 0.6818, 0.8786, 0.8243], ["O", 0.768, 0.768, 0.4878], ["O", 0.94, 0.9838, 0.4847], ["O", 0.9767, 0.2493, 0.7187], ["Ga", 0.5651, 0.35, 0.5915], ["O", 0.4836, 0.0283, 0.4879], ["O", 0.3666, 0.855, 0.4566], ["O", 0.6864, 0.2359, 0.4756], ["Y", 0.306, 0.4471, 0.5009], ["O", 0.4645, 0.3105, 0.9517], ["Y", 0.7163, 0.1225, 0.6102], ["Ga", 0.212, 0.3597, 0.8261], ["Ga", 0.8845, 0.0481, 0.844], ["O", 0.4016, 0.8299, 0.8452], ["Ga", 0.3822, 0.673, 0.8287], ["O", 0.1055, 0.6234, 0.9743], ["O", 0.819, 0.3352, 0.8913], ["O", 0.1167, 0.2489, 0.5761], ["Y", 0.9684, 0.2806, 0.6194], ["Y", 0.676, 0.6177, 0.5248], ["O", 0.2738, 0.7576, 0.5681], ["Y", 0.4121, 0.7904, 0.9132], ["Y", 0.5009, 0.7734, 0.6882], ["O", 0.6045, 0.2221, 0.5585], ["O", 0.8846, 0.3572, 0.4603], ["O", 0.2606, 0.5723, 0.646], ["O", 0.7485, 0.7185, 0.7663], ["Y", 0.426, 0.2104, 0.7958], ["O", 0.5346, 0.7276, 0.5514], ["O", 0.874, 0.4646, 0.623], ["Y", 0.193, 0.2581, 0.7054], ["Y", 0.6476, 0.8041, 0.6066], ["Ga", 0.9597, 0.4914, 0.8262], ["O", 0.2994, 0.0168, 0.7834], ["O", 0.1269, 0.0695, 0.7164], ["Y", 0.8006, 0.529, 0.756], ["Ga", 0.9583, 0.0939, 0.7007], ["Y", 0.8456, 0.7384, 0.8322], ["O", 0.0129, 0.7546, 0.6726], ["O", 0.2789, 0.5131, 0.5604], ["Ga", 0.6054, 0.7871, 0.7862], ["O", 0.8028, 0.5329, 0.8342], ["O", 0.7351, 0.1049, 0.8597], ["Ga", 0.609, 0.983, 0.8597], ["Ga", 0.9915, 0.2592, 0.774], ["O", 0.4748, 0.0681, 0.8417], ["O", 0.1778, 0.9455, 0.6305], ["Y", 0.4004, 0.6252, 0.6015], ["O", 0.4565, 0.8355, 0.6244], ["O", 0.4418, 0.4035, 0.6217], ["O", 0.7848, 0.99, 0.9545], ["O", 0.375, 0.8707, 0.9804], ["Y", 0.1402, 0.882, 0.6916], ["O", 0.2657, 0.2749, 0.8727], ["O", 0.9435, 0.801, 0.9535], ["O", 0.9519, 0.9039, 0.834], ["O", 0.4156, 0.6252, 0.7204], ["O", 0.115, 0.3687, 0.6564], ["Y", 0.0934, 0.9832, 0.7844], ["Y", 0.2575, 0.3616, 0.6059], ["O", 0.3553, 0.385, 0.7157], ["Y", 0.5008, 0.22, 0.5026], ["O", 0.9674, 0.0777, 0.8925], ["Ga", 0.297, 0.5357, 0.6991], ["Y", 0.1381, 0.6523, 0.5339], ["O", 0.5912, 0.4083, 0.874], ["Y", 0.7036, 0.5017, 0.659], ["O", 0.5712, 0.6289, 0.6384], ["O", 0.1074, 0.4823, 0.4849], ["O", 0.3835, 0.6049, 0.8814], ["Y", 0.0561, 0.8662, 0.8969], ["Y", 0.4863, 0.4821, 0.7617], ["Y", 0.1713, 0.6047, 0.8889], ["Ga", 0.8912, 0.5683, 0.5784], ["O", 0.521, 0.8743, 0.749], ["O", 0.2185, 0.779, 0.9091], ["O", 0.2859, 0.9939, 0.5555], ["O", 0.7405, 0.9543, 0.5777], ["O", 0.3519, 0.2765, 0.5464], ["O", 0.631, 0.6085, 0.4546], ["Y", 0.1475, 0.1516, 0.9053], ["O", 0.3089, 0.2018, 0.653], ["Y", 0.7205, 0.7991, 0.9415]]}, "definitions": "The barrier for holes is the channel's valence edge less the insulator's, and that for electrons is the insulator's conduction edge less the channel's. By our own rule, the glass's valence edge passes over one filled level for every 20 anions, which in oxides usually puts it 0.2 to 0.7 eV under the highest, and with nitrogen can put it further. Its conduction edge passes over up to as many empty levels that are spread over fewer than ten atoms.", "run_times": ["r²SCAN and HSE06 on the channel's crystal in our DFT code (8 atoms): 44 s on 16 vCPUs (Intel Xeon).", "melt, quench and vibrations of the glass with PET-MAD, 6 runs (100 atoms): 1,458 to 2,044 s each on 4 vCPUs (AMD EPYC).", "r²SCAN relaxation of the glass in our DFT code, 6 runs (100 atoms): 153 to 437 s each on 16 vCPUs (AMD EPYC, Intel Xeon).", "levels of the glass in our DFT code, once with HSE06 and twice with dielectric-dependent PBE0, 6 runs (100 atoms): 248 to 917 s each on 16 vCPUs (AMD EPYC, Intel Xeon).", "melt and quench of the insulator on the channel with PET-MAD, 10 runs (229 atoms): 571 to 1,191 s each on 16 vCPUs (AMD EPYC, Intel Xeon).", "r²SCAN relaxation of the stack in our DFT code, 10 runs (229 atoms): 255 to 550 s each on 16 vCPUs (AMD EPYC, Intel Xeon)."]}